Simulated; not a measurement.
{"formula": "HgBeTe2", "space_group": "I-42d", "property": "self-trapping of a carrier as a small polaron", "of": {"carrier": "hole"}, "method": {"name": "r²SCAN+rVV10 supercell at one k-point, searched from several distortions in PBEsol, with the carrier's self-interaction avoided by taking its energy from an orbital of the distorted, neutral cell and its forces from a run with a twentieth of it", "program": "VASP 6.6.1, with our DFT code for the permittivities", "known_error": "In 34 cases in oxides and halides, of which only three were free holes, it agreed with measurement on whether a carrier traps itself."}, "notes": ["A starting distortion around a single atom was calculated for Te, and for no other element.", "The values leave out spin–orbit coupling.", "The remaining notes are on the crystal's structure and ground state.", "The gap in r²SCAN+rVV10 is typically 20 to 30% too narrow, by our tests.", "With spin–orbit coupling a gap in r²SCAN+rVV10 is usually too narrow, so it needn't be nearer the real one than the gap without."], "structure": {"cell": {"a": 6.127, "c": 11.804}, "sites": [["Hg", "4a", 0, 0, 0], ["Be", "4b", 0, 0, 0.5], ["Te", "8d", 0.3021, 0.25, 0.125]], "relaxed_in": "r²SCAN+rVV10", "starting_structure": "a calculated one from the Alexandria database"}, "values": {"trapping_energy_eV": 0.0}, "ground_state": {"method": "r²SCAN+rVV10", "program": "our DFT code", "energy_above_hull_meV_per_atom": 13, "magnetic_order": "none"}, "notes_on_the_results": {"notes": ["The supercell has 48 atoms, and its images lie 11.3 Å apart. In that cell, at one mean-value k-point, away from Γ, VASP relaxed three starting distortions with PBEsol, in which none bound the hole, and then the likeliest of them with r²SCAN+rVV10. In r²SCAN+rVV10, at that k-point, the undistorted cell's highest filled orbital is 81% on Te, 13% on Hg and 6% on Be, counting only what lies within spheres about the atoms.", "No self-trapped hole was found. From the likeliest starting structure it spread too far to count as localised in both functionals, even when the forces that it exerts on the atoms were artificially increased. So the trapping energy is given as 0. A large polaron, wider than the cell, isn't ruled out."]}, "run_times": {"this_property": ["Our DFT code, r²SCAN single point, 2 runs (8 atoms): 9 s (75 k-points) and 15 s (200 k-points) on 4 vCPUs (AMD EPYC).", "Our DFT code, r²SCAN single point with band energies, 2 runs (8 atoms, 75 k-points): 14 s (bands at 50 k-points) and 14 s (bands at 19 k-points) on 4 vCPUs (AMD EPYC).", "Our DFT code, r²SCAN DFPT Γ-point phonons, permittivity and Born charges with their ground state (8 atoms, 5×5×5 k-mesh, 7×7×7 k-mesh for the density and further k-points of its own for the field's response): 84 s on 16 vCPUs (AMD EPYC)."]}}